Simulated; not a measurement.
{"formula": "La2WO6", "space_group": "Pmn2_1", "property": "point defect", "of": {"defect": "N on O's site", "site": ["O", "2a", 0, 0.4482, 0.5373]}, "method": {"name": "HSE06 supercell at one k-point, with the atoms held where r²SCAN left them after a search in PBEsol, and corrected for its size", "program": "VASP 6.6.1, with our DFT code for the band gap and the permittivities, and pydefect 0.10.1 for the correction", "known_error": "Only two deep acceptors' levels were checked, which were 0.06 and 0.13 eV deeper than measured."}, "notes": ["Only the nearest neighbours are listed, so longer bonds may be left out.", "The remaining notes are on the crystal's structure and ground state.", "A real form can lie above another if it is made at high pressure or temperature. DFT can also misrank two forms, as r²SCAN puts rutile above anatase, and hcp Co above bcc.", "In a wide-gap oxide of Ti, V, Nb, Ta, Mo or W, the gap in r²SCAN is typically 0 to 15% below the measured edge of absorption, by our tests."], "caution": "Some of these results are doubtful; see the notes after them.", "values": {"host_band_gap_eV": 4.34, "stable_charges": null, "transition_levels": [{"charges": "+3/+2", "above_valence_band_eV": 1.02, "below_conduction_band_eV": 3.32}, {"charges": "+2/-1", "above_valence_band_eV": null, "below_conduction_band_eV": null}]}, "structure": {"cell": {"a": 16.578, "b": 8.89, "c": 5.529}, "sites": [["La", "2a", 0, 0.0371, 0], ["La", "2a", 0, 0.7106, 0.4158], ["La", "4b", 0.1598, 0.0059, 0.5065], ["La", "4b", 0.1811, 0.3411, 0.0371], ["W", "2a", 0, 0.2492, 0.5205], ["W", "4b", 0.1682, 0.7299, 0.989], ["O", "2a", 0, 0.0077, 0.5414], ["O", "2a", 0, 0.4482, 0.5373], ["O", "4b", 0.0794, 0.2117, 0.2743], ["O", "4b", 0.0837, 0.2139, 0.7565], ["O", "4b", 0.0957, 0.874, 0.17], ["O", "4b", 0.0996, 0.7709, 0.7283], ["O", "4b", 0.1108, 0.5828, 0.1494], ["O", "4b", 0.2296, 0.572, 0.8593], ["O", "4b", 0.2416, 0.798, 0.231], ["O", "4b", 0.2449, 0.8608, 0.7701]], "relaxed_in": "r²SCAN", "starting_structure": "a measured one from the Crystallography Open Database"}, "ground_state": {"method": "r²SCAN", "program": "our DFT code", "energy_above_hull_meV_per_atom": 7, "magnetic_order": "none"}, "notes_on_the_results": {"notes": ["Charges from +3 to −1 were calculated, in a supercell of 108 atoms whose images lie 10.5 Å apart. There, at one mean-value k-point, away from Γ, VASP relaxed 17 defect structures with PBEsol, and then, with r²SCAN, the best at each charge that the defect held. A relaxation stops, often at its first step in the second functional, once it is predicted to gain under 4 meV more in the first or 8 meV in the second, and that gain is counted. One that runs out of steps may have up to 50 meV left. The size correction (after Kumagai and Oba) uses a static permittivity of 18 to 25 by axis. Of three sites it is on the one that is lowest at a charge of −1, by 0.05 and 0.76 eV in PBEsol. Its other charges were started only there, and on another site its levels may differ. Of the ten sites that O has, only three were calculated.", "VASP then ran HSE06 on six of the defect's structures and on the perfect cell, with the atoms held. Those are the states that were stable in r²SCAN or might become so, and the hybrid hasn't tested any other charge. The valence-band top is the perfect cell's highest level, moved by r²SCAN's step from its k-point to the true top, and the gap of 4.3 eV is HSE06's by our DFT code. These values leave out spin–orbit coupling, which narrows the ground state's gap by 0.04 eV.", "The study in r²SCAN has these doubts. The closed shell at a charge of +1 came out unstable beside a stable open one, from whose structure it wasn't started. So a lower form or spin of it may have been missed, and its energy and levels aren't settled. That charge may be the lowest in mid-gap, so the energy there isn't settled. The hybrid ran only on its structures, so a level beside a charge of +1 isn't settled here either.", "As the Fermi level rises through the gap, the defect's charge seems to go from +3 to +2, then −1. (+3/+2) lies 1.02 eV above the valence-band top and 3.32 eV below the conduction-band bottom. (+2/−1) isn't settled, and came out 1.93 eV above the valence-band top and 2.40 eV below the conduction-band bottom. It takes more than one electron at once (negative U), and there the charge +1 lies 0.18 eV higher and 0 lies 0.79 eV higher.", "Counting from the valence-band top, the study from r²SCAN's energies, in the same gap, has (+3/+2) at 0.95 eV; (+2/−1) at 1.81 eV. Not all of that study's levels are settled.", "At a charge of −1, it has 1 W at 1.73 Å and 1 La at 2.40 Å, where O had 1 W at 1.77 Å and 1 La at 2.43 Å. At a charge of +2, with one unpaired electron and 89% of the atoms' spin on one N and one O, it has 1 O at 1.31 Å, where O had 1 W at 1.77 Å and 1 La at 2.43 Å (of which 1 La is now 2.68 Å away and 1 W is now 1.99 Å away), and lies 0.5 Å off the site, and one O atom has moved 1.4 Å towards the defect's site. At a charge of +3, it has 1 O at 1.21 Å, where O had 1 W at 1.77 Å and 1 La at 2.43 Å (of which 1 La is now 2.81 Å away and 1 W is now 2.10 Å away), and lies 0.6 Å off the site, and one O atom has moved 1.5 Å towards the defect's site.", "At a charge of −1, HSE06 leaves a force of 0.7 eV/Å, net of any in the perfect cell, on an atom, so that state might gain up to some tenths of an eV by relaxing.", "In the study in r²SCAN, the last hole at a charge of +3 is bound hardly more deeply, if at all, than one that traps itself in the perfect crystal, which gains 0.93 eV with its self-interaction avoided. So it may belong or pass to the host, and that charge may not be stable. In such a compound of W, HSE06's gap may be too wide as well as too narrow, and the levels' depths err with it.", "The remaining notes are on the crystal's structure and ground state.", "The crystal lies 7 meV per atom above another structure of this formula, one from the Materials Project in space group P2_12_12_1."]}, "run_times": {"this_property": ["Our DFT code, r²SCAN single point (54 atoms, 12 k-points): 43 s on 4 vCPUs (AMD EPYC).", "Our DFT code, HSE06 single point with band energies (54 atoms, 8 k-points, bands at 2 k-points): 6.3 min on 32 vCPUs (AMD EPYC).", "Our DFT code, r²SCAN single point with band energies (54 atoms, 30 k-points, bands at 4 k-points): 30 s on 16 vCPUs (AMD EPYC).", "Our DFT code, r²SCAN DFPT Γ-point phonons, permittivity and Born charges with their ground state (54 atoms, 12 k-points, further k-points of its own for the field's response): 8.0 min on 16 vCPUs (AMD EPYC).", "pydefect, finite-size charge corrections, 31 runs: 2 to 6 s each on 4 vCPUs, summing to 84 s.", "Its runs, timed or not, include those on the perfect crystal, and the semilocal search for the defect's structures."]}}